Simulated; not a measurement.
{"series": "Wurtzites with 24 Ga on cation sites, in a cell of 48 formula units, stress-free", "what_changes": "the host", "about": "These values are gathered from the members' own records, and the series may have further members that aren't given here. A pair of members is compared in the methods that have both. The methods disagree on it if two put it in opposite orders, each by more than any stated margin, and it's otherwise too close to tell if one is within that margin. Signs are counted likewise. A percentage is null where the mean size is within the margin. Agreement between methods doesn't show that they're right.", "quantities": [{"quantity": "the rock salt phase's energy over the wurtzite phase's, in meV per formula unit", "methods_and_checks": ["DFT, from structures that the learned potential PET-MAD proposed. Each semilocal functional has its own relaxations, and any other method is a single point on those of r²SCAN+rVV10. Rock salt's cations are always quasi-random. The nearest checks against measurements follow, for r²SCAN+rVV10. The dopant's share past which rock salt is lower than wurtzite, against where it first appears in films: 33% off on 4 values (mark 25%). This missed our marks. It's 49% against 35 to 40% in AlScN, 37% against 58% in ZnMgO, and 19% against 30% in AlCrN."], "members": [{"member": "AlN", "r²SCAN+rVV10": 642.7, "r²SCAN": 691.3, "PBEsol": 576.3, "LDA": 580.7, "HSE06": 666.4}, {"member": "Al0.75Sc0.25N", "r²SCAN+rVV10": 383.1, "r²SCAN": 435.5, "PBEsol": 336.4, "LDA": 327.7, "HSE06": 425.4}, {"member": "Al0.67Sc0.33N", "r²SCAN+rVV10": 300.2, "r²SCAN": 353.9, "PBEsol": 263.4, "LDA": 250.7, "HSE06": 347.9}, {"member": "Al0.83Sc0.17N", "r²SCAN+rVV10": 465.0, "r²SCAN": 516.2, "PBEsol": 410.8, "LDA": 406.4, "HSE06": 501.2}], "agreement": {"margin": 2.0, "all methods": {"on_each_member's_sign": {"agree": 4, "disagree": 0}, "on_each_pair's_order": {"agree": 6, "disagree": 0}}, "r²SCAN against r²SCAN+rVV10": {"on_each_member's_sign": {"agree": 4, "disagree": 0}, "on_each_pair's_order": {"agree": 6, "disagree": 0}, "mean_difference": 51.5, "mean_absolute_difference_as_percent_of_the_mean_size": 11.5, "mean_absolute_difference_in_changes_between_members_as_percent_of_their_mean_size": 1.5}, "PBEsol against r²SCAN+rVV10": {"on_each_member's_sign": {"agree": 4, "disagree": 0}, "on_each_pair's_order": {"agree": 6, "disagree": 0}, "mean_difference": -51.0, "mean_absolute_difference_as_percent_of_the_mean_size": 11.4, "mean_absolute_difference_in_changes_between_members_as_percent_of_their_mean_size": 8.7}, "LDA against r²SCAN+rVV10": {"on_each_member's_sign": {"agree": 4, "disagree": 0}, "on_each_pair's_order": {"agree": 6, "disagree": 0}, "mean_difference": -56.4, "mean_absolute_difference_as_percent_of_the_mean_size": 12.6, "mean_absolute_difference_in_changes_between_members_as_percent_of_their_mean_size": 3.7}, "HSE06 against r²SCAN+rVV10": {"on_each_member's_sign": {"agree": 4, "disagree": 0}, "on_each_pair's_order": {"agree": 6, "disagree": 0}, "mean_difference": 37.5, "mean_absolute_difference_as_percent_of_the_mean_size": 8.4, "mean_absolute_difference_in_changes_between_members_as_percent_of_their_mean_size": 7.0}}}, {"quantity": "the wurtzite phase's gap, in eV", "methods_and_checks": ["DFT, from structures that the learned potential PET-MAD proposed. Each semilocal functional has its own relaxations, and any other method is a single point on those of r²SCAN+rVV10. The gap counts a defect's level. The nearest checks against measurements follow. The HSE06 gap, against AlScN, AlBN, AlYN and ZnMgO films: 12% off on 13 values (mark 10%); the changes are 39% off; 7 of 8 go the right way. This missed our marks."], "members": [{"member": "AlN", "r²SCAN+rVV10": 3.52, "r²SCAN": 3.51, "PBEsol": 2.92, "LDA": 3.19, "HSE06": 4.36}, {"member": "Al0.75Sc0.25N", "r²SCAN+rVV10": 3.3, "r²SCAN": 3.31, "PBEsol": 2.8, "LDA": 3.01, "HSE06": 4.11}, {"member": "Al0.67Sc0.33N", "r²SCAN+rVV10": 3.22, "r²SCAN": 3.23, "PBEsol": 2.75, "LDA": 2.94, "HSE06": 4.02}, {"member": "Al0.83Sc0.17N", "r²SCAN+rVV10": 3.38, "r²SCAN": 3.38, "PBEsol": 2.86, "LDA": 3.09, "HSE06": 4.2}], "agreement": {"margin": 0.03, "all methods": {"on_each_member's_sign": {"agree": 4, "disagree": 0}, "on_each_pair's_order": {"agree": 6, "disagree": 0}}, "r²SCAN against r²SCAN+rVV10": {"on_each_member's_sign": {"agree": 4, "disagree": 0}, "on_each_pair's_order": {"agree": 6, "disagree": 0}, "mean_difference": 0.0025, "mean_absolute_difference_as_percent_of_the_mean_size": 0.2, "mean_absolute_difference_in_changes_between_members_as_percent_of_their_mean_size": 7.1}, "PBEsol against r²SCAN+rVV10": {"on_each_member's_sign": {"agree": 4, "disagree": 0}, "on_each_pair's_order": {"agree": 6, "disagree": 0}, "mean_difference": -0.523, "mean_absolute_difference_as_percent_of_the_mean_size": 15.6, "mean_absolute_difference_in_changes_between_members_as_percent_of_their_mean_size": 41.8}, "LDA against r²SCAN+rVV10": {"on_each_member's_sign": {"agree": 4, "disagree": 0}, "on_each_pair's_order": {"agree": 6, "disagree": 0}, "mean_difference": -0.298, "mean_absolute_difference_as_percent_of_the_mean_size": 8.9, "mean_absolute_difference_in_changes_between_members_as_percent_of_their_mean_size": 15.3}, "HSE06 against r²SCAN+rVV10": {"on_each_member's_sign": {"agree": 4, "disagree": 0}, "on_each_pair's_order": {"agree": 6, "disagree": 0}, "mean_difference": 0.818, "mean_absolute_difference_as_percent_of_the_mean_size": 24.4, "mean_absolute_difference_in_changes_between_members_as_percent_of_their_mean_size": 13.3}}}, {"quantity": "the barrier to uniform reversal by the layered hexagonal structure, in meV per formula unit", "methods_and_checks": ["DFT, from structures that the learned potential PET-MAD proposed. Each semilocal functional has its own relaxations, and any other method is a single point on those of r²SCAN+rVV10. A barrier is its top over the starting state, so it leaves out the larger climb from any lower structure on the way. Barriers have no measured values. The nearest checks against measurements follow, for r²SCAN+rVV10. The steepest slope of a uniform reversal's energy against its polarisation, in stress-free cells, against alloy films' coercive fields: 4.0 times as large on 9 values (mark 50%). This missed our marks. In clamped AlScN it's 6 times. Films switch by nuclei and moving walls. That slope's relative changes, against those of coercive fields: the changes are 39% off; 12 of 14 go the right way. This met our marks."], "members": [{"member": "AlN", "r²SCAN+rVV10": 394.5, "r²SCAN": 403.4, "PBEsol": 364.3, "LDA": 374.4, "HSE06": 393.9}, {"member": "Al0.75Sc0.25N", "r²SCAN+rVV10": 235.5, "r²SCAN": 246.5, "PBEsol": 208.1, "LDA": 208.4, "HSE06": 240.1}, {"member": "Al0.67Sc0.33N", "r²SCAN+rVV10": 182.2, "r²SCAN": 193.8, "PBEsol": 158.3, "LDA": 155.6, "HSE06": 188.8}, {"member": "Al0.83Sc0.17N", "r²SCAN+rVV10": 285.2, "r²SCAN": 295.7, "PBEsol": 255.6, "LDA": 258.7, "HSE06": 288.0}], "agreement": {"margin": 2.0, "all methods": {"on_each_member's_sign": {"agree": 4, "disagree": 0}, "on_each_pair's_order": {"agree": 6, "disagree": 0}}, "r²SCAN against r²SCAN+rVV10": {"on_each_member's_sign": {"agree": 4, "disagree": 0}, "on_each_pair's_order": {"agree": 6, "disagree": 0}, "mean_difference": 10.5, "mean_absolute_difference_as_percent_of_the_mean_size": 3.8, "mean_absolute_difference_in_changes_between_members_as_percent_of_their_mean_size": 1.3}, "PBEsol against r²SCAN+rVV10": {"on_each_member's_sign": {"agree": 4, "disagree": 0}, "on_each_pair's_order": {"agree": 6, "disagree": 0}, "mean_difference": -27.8, "mean_absolute_difference_as_percent_of_the_mean_size": 10.1, "mean_absolute_difference_in_changes_between_members_as_percent_of_their_mean_size": 3.1}, "LDA against r²SCAN+rVV10": {"on_each_member's_sign": {"agree": 4, "disagree": 0}, "on_each_pair's_order": {"agree": 6, "disagree": 0}, "mean_difference": -25.1, "mean_absolute_difference_as_percent_of_the_mean_size": 9.1, "mean_absolute_difference_in_changes_between_members_as_percent_of_their_mean_size": 3.1}, "HSE06 against r²SCAN+rVV10": {"on_each_member's_sign": {"agree": 4, "disagree": 0}, "on_each_pair's_order": {"agree": 6, "disagree": 0}, "mean_difference": 3.35, "mean_absolute_difference_as_percent_of_the_mean_size": 1.3, "mean_absolute_difference_in_changes_between_members_as_percent_of_their_mean_size": 3.4}}}, {"quantity": "the barrier on the lowest free path found, in meV per formula unit", "methods_and_checks": ["DFT, from structures that the learned potential PET-MAD proposed. Each semilocal functional has its own relaxations, and any other method is a single point on those of r²SCAN+rVV10. A barrier is its top over the starting state, so it leaves out the larger climb from any lower structure on the way. On a free path the rows of atoms needn't reverse in step, so its barrier depends on the cell's size. The main method is r²SCAN+rVV10. The other methods have only the saddle that is highest in the main one. Barriers have no measured values. The nearest checks against measurements follow, for r²SCAN+rVV10. The steepest slope of a uniform reversal's energy against its polarisation, in stress-free cells, against alloy films' coercive fields: 4.0 times as large on 9 values (mark 50%). This missed our marks. In clamped AlScN it's 6 times. Films switch by nuclei and moving walls. That slope's relative changes, against those of coercive fields: the changes are 39% off; 12 of 14 go the right way. This met our marks."], "members": [{"member": "AlN", "r²SCAN+rVV10": 106.9, "r²SCAN": 102.1, "PBEsol": 102.5, "LDA": 108.4, "HSE06": 100.8}, {"member": "Al0.75Sc0.25N", "r²SCAN+rVV10": 90.2, "r²SCAN": 86.6, "PBEsol": 84.8, "LDA": 89.2, "HSE06": 84.7}, {"member": "Al0.67Sc0.33N", "r²SCAN+rVV10": 79.4, "r²SCAN": 75.7, "PBEsol": 74.5, "LDA": 78.6, "HSE06": 73.7}, {"member": "Al0.83Sc0.17N", "r²SCAN+rVV10": 94.4, "r²SCAN": 90.2, "PBEsol": 88.6, "LDA": 93.6, "HSE06": 87.7}], "agreement": {"margin": 2.0, "all methods": {"on_each_member's_sign": {"agree": 4, "disagree": 0}, "on_each_pair's_order": {"agree": 6, "disagree": 0}}, "r²SCAN against r²SCAN+rVV10": {"on_each_member's_sign": {"agree": 4, "disagree": 0}, "on_each_pair's_order": {"agree": 6, "disagree": 0}, "mean_difference": -4.08, "mean_absolute_difference_as_percent_of_the_mean_size": 4.4, "mean_absolute_difference_in_changes_between_members_as_percent_of_their_mean_size": 4.7}, "PBEsol against r²SCAN+rVV10": {"on_each_member's_sign": {"agree": 4, "disagree": 0}, "on_each_pair's_order": {"agree": 6, "disagree": 0}, "mean_difference": -5.13, "mean_absolute_difference_as_percent_of_the_mean_size": 5.5, "mean_absolute_difference_in_changes_between_members_as_percent_of_their_mean_size": 5.4}, "LDA against r²SCAN+rVV10": {"on_each_member's_sign": {"agree": 4, "disagree": 0}, "on_each_pair's_order": {"agree": 6, "disagree": 0}, "mean_difference": -0.275, "mean_absolute_difference_as_percent_of_the_mean_size": 1.1, "mean_absolute_difference_in_changes_between_members_as_percent_of_their_mean_size": 8.7}, "HSE06 against r²SCAN+rVV10": {"on_each_member's_sign": {"agree": 4, "disagree": 0}, "on_each_pair's_order": {"agree": 6, "disagree": 0}, "mean_difference": -6.0, "mean_absolute_difference_as_percent_of_the_mean_size": 6.5, "mean_absolute_difference_in_changes_between_members_as_percent_of_their_mean_size": 4.6}}}, {"quantity": "the polarisation that reverses by the layered hexagonal structure, in μC/cm²", "methods_and_checks": ["DFT, from structures that the learned potential PET-MAD proposed. Each semilocal functional has its own relaxations, and any other method is a single point on those of r²SCAN+rVV10. The nearest checks against measurements follow, for r²SCAN+rVV10. The polarisation, against the remanent one of AlScN, AlBN, AlYN, AlGdN, GaScN and ZnMgO films: 7% off on 15 values (mark 10%); the changes are 37% off; 6 of 6 go the right way. This met our marks."], "members": [{"member": "AlN", "r²SCAN+rVV10": 135.5, "r²SCAN": 135.0, "PBEsol": 134.9, "LDA": 137.4}, {"member": "Al0.75Sc0.25N", "r²SCAN+rVV10": 121.0, "r²SCAN": 120.9, "PBEsol": 121.0, "LDA": 122.9}, {"member": "Al0.67Sc0.33N", "r²SCAN+rVV10": 116.1, "r²SCAN": 116.3, "PBEsol": 116.1, "LDA": 117.7}, {"member": "Al0.83Sc0.17N", "r²SCAN+rVV10": 126.3, "r²SCAN": 126.0, "PBEsol": 126.0, "LDA": 128.2}], "agreement": {"margin": 0.3, "all methods": {"on_each_member's_sign": {"agree": 4, "disagree": 0}, "on_each_pair's_order": {"agree": 6, "disagree": 0}}, "r²SCAN against r²SCAN+rVV10": {"on_each_member's_sign": {"agree": 4, "disagree": 0}, "on_each_pair's_order": {"agree": 6, "disagree": 0}, "mean_difference": -0.175, "mean_absolute_difference_as_percent_of_the_mean_size": 0.2, "mean_absolute_difference_in_changes_between_members_as_percent_of_their_mean_size": 3.6}, "PBEsol against r²SCAN+rVV10": {"on_each_member's_sign": {"agree": 4, "disagree": 0}, "on_each_pair's_order": {"agree": 6, "disagree": 0}, "mean_difference": -0.225, "mean_absolute_difference_as_percent_of_the_mean_size": 0.2, "mean_absolute_difference_in_changes_between_members_as_percent_of_their_mean_size": 3.3}, "LDA against r²SCAN+rVV10": {"on_each_member's_sign": {"agree": 4, "disagree": 0}, "on_each_pair's_order": {"agree": 6, "disagree": 0}, "mean_difference": 1.83, "mean_absolute_difference_as_percent_of_the_mean_size": 1.5, "mean_absolute_difference_in_changes_between_members_as_percent_of_their_mean_size": 1.4}}}]}